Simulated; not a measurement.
{"formula": "Cs6Au2ClF3", "space_group": "C2/m", "property": "electric field gradients and quadrupole couplings", "method": {"name": "r²SCAN+rVV10", "program": "dft", "known_error": "These runs use's own PAW data, which differ from the ground state's."}, "notes": ["The gradients are for atoms at rest. Vzz is the tensor's principal value of largest size. A coupling is the size of eQVzz/h, for the isotope's tabulated quadrupole moment Q (Stone, IAEA, INDC(NDS)-0833, 2021). A site's number counts its element's sites in the structure's order.", "Spin–orbit coupling is left out, which can move the gradients at and beside Au. In our tests it moved some heavy elements' by next to nothing, and Bi's in Bi₂Se₃ by over half.", "The remaining notes are on the crystal's structure and ground state.", "In our tests on compounds of Rh, Ir, Pd, Pt or Au with oxygen or a halogen, the gap in r²SCAN+rVV10 was typically 30 to 50% narrower than HSE06's, which may itself be too wide."], "caution": "Some of these results are doubtful; see the notes after them.", "values": {"sites": {"Cs1": {"Vzz_1e21_V_per_m2": 3.27, "asymmetry": 0.08, "isotope": "133Cs", "quadrupole_coupling_size_MHz": 0.271, "highest_NQR_line_MHz": 0.058}, "Cs2": {"Vzz_1e21_V_per_m2": -3.71, "asymmetry": 0.14, "isotope": "133Cs", "quadrupole_coupling_size_MHz": 0.308, "highest_NQR_line_MHz": 0.066}, "Cs3": {"Vzz_1e21_V_per_m2": 1.88, "asymmetry": 0.81, "isotope": "133Cs", "quadrupole_coupling_size_MHz": 0.156, "highest_NQR_line_MHz": 0.031}, "Au": {"Vzz_1e21_V_per_m2": 22.2, "asymmetry": 0.22, "Vzz_axis": "at 89° to its shortest bond (to Au)", "isotope": "197Au", "quadrupole_coupling_size_MHz": 294, "highest_NQR_line_MHz": 148}, "Cl": {"Vzz_1e21_V_per_m2": 0.69, "asymmetry": 0.07, "isotope": "35Cl", "quadrupole_coupling_size_MHz": 1.36, "highest_NQR_line_MHz": 0.68}, "F1": {"Vzz_1e21_V_per_m2": -1.01, "asymmetry": 0.28}, "F2": {"Vzz_1e21_V_per_m2": 0.63, "asymmetry": 0.36}}}, "structure": {"cell": {"a": 20.279, "b": 4.582, "c": 9.07, "beta": 112.11}, "sites": [["Cs", "4i", 0.1484, 0, 0.6707], ["Cs", "4i", 0.182, 0, 0.1173], ["Cs", "4i", 0.4952, 0, 0.7229], ["Au", "4i", 0.2962, 0, 0.5555], ["Cl", "2a", 0, 0, 0], ["F", "2c", 0, 0, 0.5], ["F", "4i", 0.3366, 0, 0.1155]], "relaxed_in": "r²SCAN+rVV10", "starting_structure": "a calculated one from the Alexandria database"}, "ground_state": {"method": "r²SCAN+rVV10", "program": "dft", "energy_above_hull_meV_per_atom": 43, "magnetic_order": "none"}, "notes_on_the_results": {"notes": ["By Löwdin's projections in the DFT code, Au's d orbitals hold 9.78 electrons, and dxy + dx²−y² − (dxz + dyz)/2 − dz² is +0.01, with z along the axis of Vzz. These counts move charge from anions to cations, so they compare only between sites with like neighbours, and to about 0.03 electron. A positive imbalance makes Vzz more positive, but uneven p orbitals, which aren't counted, often outweigh it.", "The gradient at Au is less sure than the known error says. Those of linear gold(I) were 11 to 38% too small, and those of square-planar gold(III) up to 1.9 mm/s off, most of all where the measured one is near zero.", "Where the asymmetry is near 1, Vzz's sign and axis say little."]}, "run_times": {"this_property": ["r²SCAN+rVV10 single point with electric field gradients (12 atoms, 96 k-points): 67 s on 4 vCPUs (Intel Xeon).", "r²SCAN+rVV10 single point (12 atoms, 96 k-points): 17 s on 16 vCPUs (Intel Xeon).", "Together these used 9.0 vCPU-minutes."]}}